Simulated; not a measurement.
{"formula": "BaS2", "space_group": "C2/c", "property": "point defect", "of": {"defect": "Br on S's site"}, "method": {"name": "r²SCAN+rVV10 supercell at one k-point, searched from several starting structures in PBEsol, corrected for its size, and set against HSE06's band edges", "program": "VASP 6.6.1, with our DFT code for the band edges and the permittivity, and pydefect 0.10.1 for the correction", "known_error": "Twenty donors' levels were 0.15 eV from measured ones on average, but the seven deeper than 0.1 eV were 0.4 off and the worst 1.4; formation energies were 0.5 eV off for Schottky and Frenkel pairs, nearly all in halides, and a like calculation of neutral oxygen vacancies was 0.8 eV off."}, "notes": ["Charges from +1 to −1 were calculated, in a supercell of 48 atoms whose images lie 9.5 Å apart. There, at one mean-value k-point, away from Γ, VASP relaxed eleven defect structures with PBEsol, and then, with r²SCAN+rVV10, the best at each charge that the defect held. A relaxation stops, often at its first step in the second functional, once it is predicted to gain under 4 meV more in the first or 8 meV in the second, and that gain is counted. One that runs out of steps may have up to 50 meV left. The size correction (after Kumagai and Oba) uses a static permittivity of 8.1 to 10.0 by axis.", "Br₂ is taken as no richer than at 1000 K and 1 bar, and all else is at 0 K.", "The remaining notes are on the crystal's structure and ground state.", "The gap in r²SCAN+rVV10 is typically 20 to 30% too narrow, by our tests."], "caution": "The crystal's structure or ground state is in some doubt; see the notes after the results.", "structure": {"cell": {"a": 9.302, "b": 4.739, "c": 9.03, "beta": 118.32}, "sites": [["Ba", "4e", 0, 0.1437, 0.25], ["S", "8f", 0.1612, 0.353, 0.0221]], "relaxed_in": "r²SCAN+rVV10", "starting_structure": "a measured one from the Crystallography Open Database"}, "values": {"host_band_gap_eV": 2.71, "stable_charges": [1, 0, -1], "transition_levels": [{"charges": "+1/0", "above_valence_band_eV": 1.53, "below_conduction_band_eV": 1.18}, {"charges": "0/-1", "above_valence_band_eV": 1.71, "below_conduction_band_eV": 1.0}], "formation_energy_with_fermi_level_at_valence_band_top_eV": {"+1": 0.07, "0": 1.6, "-1": 3.31}, "formation_energy_with_fermi_level_in_mid_gap_eV": 1.42, "growth_for_these_energies": {"favours_the_defect": "most", "chemical_potentials_from_elements_at_0_K_eV": {"Br": -1.48, "S": -0.19}, "in_equilibrium_with": ["the phases into which the crystal would decompose, in its place", "solid BaS from the Materials Project", "solid BaS₃ from the Materials Project", "solid BaBr₂ from the Materials Project"]}, "unpaired_electrons": {"+1": 0, "0": 1, "-1": 0}, "capture_of_a_carrier": {"charge_before": 0, "captures": "hole", "zero_phonon_line_eV": 1.53, "relaxation_energy_eV": 1.05, "mean_phonon_energy_meV": 11, "huang_rhys_factor": 91.8, "classical_barrier_to_nonradiative_capture_eV": 0.05, "emission_peak_if_radiative_eV": null, "emission_width_at_300_K_eV": null}}, "ground_state": {"method": "r²SCAN+rVV10", "program": "our DFT code", "energy_above_hull_meV_per_atom": 6, "magnetic_order": "none"}, "notes_on_the_results": {"notes": ["Aligned by the mean electrostatic potential, HSE06's valence-band top lies 0.42 eV below r²SCAN+rVV10's, and its conduction-band bottom 0.36 eV above r²SCAN+rVV10's, whose gap is 1.92 eV with the supercell's settings. Unless it is said below, a deep level stays put while those edges move, so its depth changes by that edge's shift.", "At a charge of +1, it has 4 Ba at 3.19 to 3.31 Å and 2 S at 3.32 to 3.49 Å, where S had 2 S at 2.11 to 3.16 Å and 4 Ba at 3.15 to 3.24 Å, and lies 0.4 Å off the site, and 3 S atoms have moved 0.7 to 0.8 Å off their sites. At a charge of 0, with one unpaired electron and 67% of the atoms' spin on two S, it has 2 S at 2.99 Å and 4 Ba at 3.16 to 3.36 Å, where S had 2 S at 2.11 to 3.16 Å and 4 Ba at 3.15 to 3.24 Å, and lies 0.3 Å off the site. At a charge of −1, it has 4 S at 2.99 to 3.59 Å and 4 Ba at 3.01 to 3.33 Å, where S had 2 S at 2.11 to 3.16 Å and 3 Ba at 3.15 to 3.24 Å, and lies 1.5 Å off the site.", "These energies put the crystal 6 meV per atom above its competing phases of other formulas, which is within the functional's error, so it is taken as level with them, which narrows the chemical potentials' range or fixes them.", "At a charge of 0 the defect can capture a hole from the valence-band top, which frees 1.53 eV. The atoms then move, by 8.6 amu^½ Å in mass-weighted distance, and give 1.05 eV to phonons, so the emission peaks at 0.48 eV. Of that relaxation, 0.10 eV is the correction for the cell's size, mostly for the ions' polarisation beyond it. The motion and its forces are only those within the cell. By the forces that set off that motion, the phonons' mean energy is 11 meV, and so the Huang–Rhys factor is 92. That makes the band 0.26 eV wide at half its height in the cold, and 0.55 eV at 300 K. The two states' parabolas cross 0.05 eV up, which is the classical barrier to capture without light. Any error in HSE06's gap passes into these energies. Stiff modes rule the phonons' mean energy, so the Huang–Rhys factor is a lower bound. By these energies so much of what the capture frees goes to phonons that it would hardly give light, so its peak and width are only for information. The hole is taken from its band's edge, though by this method it first traps itself in this crystal, by perhaps 0.21 eV, which would lower the zero-phonon line by as much. In our tests in GaN, this method's emission peaks were 0.15 to 0.9 eV too low.", "By this method, the last electron at a charge of −1 is bound hardly more deeply, if at all, than one that traps itself in the perfect crystal, which gains 0.87 eV with its self-interaction avoided. So it may belong or pass to the host, and that charge may not be stable. The charge 0 is stable by only 0.09 eV, which is within this method's error, so it may not be stable at all. Only the nearest neighbours are listed, so longer bonds may be left out. HSE06 often makes so wide a gap too narrow, by a few tenths of an eV or, in the widest, by over 2 eV, so levels may lie further from one edge or both than is given, and one just inside the true gap may be missed. The edges' error also passes into the formation energies of charged states, and of those with a shallow or localised carrier.", "The remaining notes are on the crystal's structure and ground state.", "Learned potentials relaxed some other structures of this formula and put them higher, and DFT didn't calculate them, so one may still be lower."]}, "run_times": {"this_property": ["Our DFT code, r²SCAN single point, 2 runs (6 atoms): 5 s (64 k-points) and 9 s (240 k-points) on 4 vCPUs (AMD EPYC).", "Our DFT code, r²SCAN single point with band energies, 3 runs (6 atoms): from 6 s (64 k-points, bands at 20 k-points) to 10 s (64 k-points, bands at 103 k-points) on 4 vCPUs (AMD EPYC), summing to 23 s.", "Our DFT code, HSE06 single point with band energies (6 atoms, 64 k-points, bands at 2 k-points): 34 s on 16 vCPUs (AMD EPYC).", "Our DFT code, r²SCAN DFPT Γ-point phonons, permittivity and Born charges with their ground state (6 atoms, 98 k-points, further k-points of its own for the field's response): 12 s on 16 vCPUs (AMD EPYC).", "pydefect, finite-size charge corrections, 12 runs: 2 s each on 4 vCPUs (AMD EPYC), summing to 24 s.", "Its runs, timed or not, include those on the perfect crystal, and any on an element, but not those behind its hull of competing phases."]}}